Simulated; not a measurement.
{"material": "amorphous Ti₆₉Al₂₅B₆", "family": "amorphous metals", "design": {"base": "Ti", "second": "B", "second_percent": 6, "third": "Al", "third_percent": 25, "fourth": null, "fourth_percent": 0}, "nominal_atomic_percent": {"Al": 25.0, "B": 6.0, "Ti": 69.0}, "method": "One cell of this glass, which learned potentials quenched from the melt and DFT then relaxed. One cell's values scatter about the glass's. So fast a quench leaves more disorder than a real glass has, and the composition may really crystallise or unmix. VASP then calculated the cells in r²SCAN at one k-point, without spin. A cell counts as relaxed if no force is over 0.15 eV/Å. A learned potential proposes how the ions follow a strain, and directions in which it slides are pinned. That can leave one cell's modulus a fifth too high. The moduli are Voigt's averages, an upper bound. Neighbours are counted within the mean of their solid-angle shells (but within 0.4 Å of the sum of their covalent radii for a pair of B or P with B, Si, P or Ge), and their means are over the atoms. The mean bond length is over all those pairs. The check against measurements used each kind of bond's median instead, and not this mean. The formation energy is from the elements' crystals and molecules, whose runs had their own cutoff and k-meshes, with no correction.", "check_against_measurements": {"summary": "Against measurements on amorphous metals, this method's mean error, and its root-mean-square error in a change, were: density 3% high and 9% (31 cases); Young's modulus 9% low and 17% (58 cases, and 2 with no value). Over amorphous materials of all sorts, they were 1% high and 2% for 50 bond lengths, and 1% high and 13% for 53 coordination numbers. No formation energy or thermal conductivity was compared. Magnetisations were compared almost only for alloys rich in Fe, Co and Ni. The spins start parallel, so a dilute alloy can keep a moment here and really be no ferromagnet, as Co₄₅Y₅₅ did, with 0.12 T.", "properties": {"density": {"bar": "missed, with an error in a change of 9%, against a bar of 5.5% and 80% for predicting no change", "least_change_taken_as_resolved": "10%"}, "Young's modulus": {"bar": "missed, with an error in a change of 17% (20% among films), against a bar of 11% and 81% for predicting no change", "least_change_taken_as_resolved": "22%"}}}, "atoms_in_the_cell": {"Al": 26, "B": 6, "Ti": 71}, "density_g_per_cm3": 4.135, "youngs_modulus_gpa": null, "mean_coordination": 11.961, "mean_bond_length_angstrom": 2.865, "formation_energy_ev_per_atom": -0.169, "bulk_modulus_gpa": null, "shear_modulus_gpa": null, "failures": [], "structure_from_the_learned_potential": {"cubic_cell_side_angstrom": 11.895, "positions_angstrom": {"Al": [[6.973, 2.951, 6.049], [9.293, 8.811, 8.105], [3.487, 3.143, 11.029], [10.298, 1.576, 2.809], [6.862, 4.833, 1.381], [11.788, 1.818, 0.541], [2.895, 7.691, 0.973], [4.951, 9.044, 9.931], [7.051, 11.114, 4.254], [4.875, 0.763, 11.126], [7.232, 0.975, 0.239], [6.827, 5.581, 6.313], [4.921, 4.775, 9.263], [4.461, 10.942, 5.099], [11.126, 8.669, 4.858], [5.169, 9.152, 1.033], [11.81, 4.111, 7.427], [9.448, 5.649, 0.686], [10.236, 1.467, 10.137], [0.536, 11.183, 1.27], [11.854, 8.886, 9.145], [5.106, 2.204, 8.664], [7.749, 1.093, 2.615], [1.709, 3.657, 1.184], [3.188, 6.296, 7.931], [11.482, 10.162, 7.048]], "B": [[0.895, 7.248, 4.473], [6.765, 7.066, 4.487], [3.612, 1.109, 2.815], [0.937, 3.809, 3.95], [3.05, 0.751, 4.414], [3.704, 5.549, 3.972]], "Ti": [[0.627, 6.043, 9.293], [5.187, 6.84, 2.703], [5.298, 11.671, 1.901], [4.459, 4.091, 6.401], [3.177, 3.296, 3.612], [0.227, 1.232, 8.011], [6.638, 8.872, 6.287], [5.231, 6.811, 11.414], [1.136, 1.31, 3.183], [4.084, 4.931, 1.324], [8.742, 6.174, 8.32], [11.218, 5.641, 4.672], [2.761, 5.703, 10.776], [10.182, 10.72, 3.167], [1.534, 8.174, 6.641], [0.312, 5.919, 0.178], [7.525, 7.573, 1.173], [8.866, 7.248, 5.772], [7.394, 3.825, 8.621], [6.675, 10.539, 11.192], [5.301, 2.497, 1.726], [0.926, 8.908, 2.775], [9.278, 4.565, 6.165], [1.658, 5.867, 2.811], [5.921, 7.089, 8.408], [9.044, 10.204, 5.708], [4.726, 11.33, 8.679], [10.906, 7.103, 2.438], [8.955, 2.965, 0.519], [5.83, 4.513, 3.96], [4.664, 6.839, 5.595], [3.993, 9.092, 7.126], [7.531, 5.624, 10.58], [0.383, 11.438, 10.439], [6.552, 0.334, 6.787], [11.138, 6.978, 7.142], [9.415, 10.488, 10.289], [2.471, 8.283, 9.706], [11.041, 2.877, 5.069], [6.235, 3.329, 11.123], [9.427, 11.796, 7.797], [8.758, 1.137, 5.2], [10.184, 7.269, 10.507], [8.463, 5.803, 3.404], [5.682, 9.007, 3.694], [3.029, 8.192, 4.193], [1.947, 5.311, 5.581], [8.47, 3.42, 3.596], [7.629, 8.203, 10.405], [11.14, 4.157, 2.307], [11.237, 0.253, 5.357], [9.751, 0.02, 0.596], [3.626, 1.0, 6.773], [7.758, 10.295, 1.715], [10.053, 4.392, 9.906], [1.644, 2.281, 5.751], [2.644, 1.077, 0.777], [9.502, 2.442, 7.625], [7.521, 0.995, 9.502], [5.41, 1.564, 4.302], [0.738, 3.282, 10.259], [0.617, 8.778, 11.769], [8.527, 8.484, 3.525], [1.677, 10.724, 5.141], [3.014, 10.454, 11.522], [2.494, 1.074, 9.55], [2.979, 10.712, 2.602], [9.967, 9.108, 0.79], [2.518, 3.563, 8.279], [1.993, 10.758, 8.074], [7.154, 10.261, 8.64]]}}, "structure_relaxed_by_dft": {"cubic_cell_side_angstrom": 11.87, "positions_angstrom": {"Al": [[7.034, 2.895, 5.921], [9.177, 8.754, 8.017], [3.529, 3.044, 10.907], [9.976, 1.602, 2.414], [6.921, 4.747, 1.391], [11.763, 1.764, 0.426], [2.793, 7.519, 0.728], [4.994, 9.217, 10.339], [6.789, 11.295, 4.494], [4.945, 0.438, 11.123], [7.131, 0.997, 0.447], [6.687, 5.474, 6.558], [5.076, 4.741, 9.06], [4.295, 10.889, 5.18], [10.881, 8.368, 4.583], [4.788, 9.087, 1.298], [11.813, 4.035, 7.314], [9.427, 5.459, 0.678], [10.391, 1.701, 9.953], [0.413, 11.109, 1.272], [11.739, 8.899, 9.021], [5.142, 2.044, 8.71], [7.205, 2.075, 2.77], [1.886, 3.596, 1.005], [3.155, 6.246, 7.819], [11.351, 9.826, 6.641]], "B": [[0.874, 7.123, 4.27], [6.728, 7.133, 4.534], [3.469, 1.149, 2.819], [0.98, 3.772, 3.915], [2.922, 0.731, 4.408], [3.784, 5.517, 3.928]], "Ti": [[0.626, 6.087, 9.176], [5.3, 6.736, 2.701], [5.358, 11.655, 2.088], [4.413, 3.905, 6.236], [3.143, 3.376, 3.467], [0.512, 1.41, 8.082], [6.595, 9.014, 6.465], [5.263, 6.795, 11.403], [1.022, 1.328, 3.168], [4.187, 4.95, 1.092], [8.632, 6.167, 8.327], [11.204, 5.486, 4.617], [2.867, 5.609, 10.509], [10.664, 11.046, 3.631], [1.435, 8.07, 6.428], [0.412, 5.799, 0.039], [7.6, 7.723, 1.022], [8.686, 7.17, 5.736], [7.525, 3.531, 8.642], [6.963, 10.274, 11.85], [4.876, 2.404, 1.535], [0.963, 8.725, 2.644], [9.247, 4.505, 6.335], [1.748, 5.777, 2.705], [5.635, 7.353, 8.502], [8.867, 10.491, 5.873], [4.677, 11.12, 8.597], [11.0, 6.859, 2.284], [8.972, 2.862, 0.115], [5.996, 4.497, 3.976], [4.668, 6.842, 5.521], [3.838, 8.989, 7.043], [7.513, 5.492, 10.541], [0.342, 11.446, 10.391], [6.712, 0.424, 6.992], [11.042, 6.855, 7.051], [9.47, 9.746, 10.58], [2.558, 8.36, 9.645], [11.008, 2.777, 4.786], [6.181, 3.29, 11.082], [10.042, 11.38, 8.442], [8.779, 1.173, 4.811], [10.157, 7.182, 10.564], [8.35, 6.341, 3.133], [5.66, 9.02, 3.82], [3.037, 8.22, 3.976], [2.005, 5.318, 5.457], [8.985, 3.931, 3.549], [7.503, 8.064, 10.272], [11.355, 4.003, 2.154], [11.158, 0.467, 5.95], [9.735, 11.858, 0.079], [3.515, 0.946, 6.847], [8.266, 11.27, 2.262], [10.136, 4.415, 9.678], [1.777, 2.411, 5.678], [2.54, 0.958, 0.728], [9.276, 1.901, 7.444], [7.686, 1.036, 9.739], [5.066, 1.629, 4.416], [0.823, 3.378, 10.251], [0.407, 8.706, 11.696], [8.344, 8.901, 3.582], [1.521, 10.871, 5.112], [2.812, 10.375, 11.562], [2.641, 0.885, 9.605], [2.827, 10.843, 2.7], [10.02, 9.195, 1.34], [2.593, 3.477, 8.266], [1.765, 10.707, 7.94], [7.248, 10.389, 8.911]]}}, "notes_on_the_results": {"why_null": "Values of youngs_modulus_gpa, bulk_modulus_gpa and shear_modulus_gpa that aren't known to be sound are left out."}, "run_times": ["melt and quench on the learned potential PET-MAD-S 1.6, 6 runs (97 to 103 atoms): 4,488 to 9,000 s each on 4 vCPUs (AMD EPYC).", "r²SCAN relaxation in VASP, 6 runs (97 to 103 atoms): 1,100 to 2,655 s each on 16 vCPUs (AMD EPYC, Intel Xeon).", "r²SCAN elastic constants in VASP, with no result, 2 runs: 366 to 1,461 s each on 16 vCPUs (AMD EPYC, Intel Xeon).", "r²SCAN elastic constants in VASP, 4 runs (97 to 103 atoms): 1,142 to 3,169 s each on 16 vCPUs (AMD EPYC, Intel Xeon)."]}